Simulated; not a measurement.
{"formula": "CoPdSn4", "space_group": "R-3m", "property": "optical response and colour of a metal", "method": {"name": "r²SCAN", "program": "dft", "known_error": "In our tests on 21 metals, its reflectance near 633 nm missed the measured one by 4 percentage points in the median, but by 19 to 28 in copper, TiN and AuAl₂, and in an earlier test by 38 in VN."}, "notes": ["The spectrum is that of independent particles, without local fields or spin–orbit coupling. The free electrons' damping isn't calculated, but taken as 0.1 eV. The transitions between bands are smeared by 0.1 eV, and their lifetimes, which would smooth peaks and dips, are left out.", "A reflectance is a flat surface's at normal incidence, and the colour is that of its mirror reflection in daylight. They and ε are means over polarisations. The film is free-standing and has that mean ε, and the sunlight is AM1.5G. The sphere is far smaller than the wavelength, and a value for a range is a mean over photon energy. The dip is the lowest clear local minimum from 390 to 750 nm, and its place is only rough.", "The lowest plasmon is taken as the first energy at which ε₁ rises through zero with an ε₂ under 2, or under 5 if that zero is sharp. The strongest peak of energy loss can lie far higher. Over 8 eV ε₁ often grazes zero, so the plasmon can be many eV wide, and another zero could have counted. Its energy hasn't been tested against measurement.", "The remaining notes are on the crystal's structure and ground state.", "r²SCAN puts the magnetic metals Cr, Fe and Co too low in energy beside many of their compounds, so one that has been made can seem unstable, most of all where that element is among its competing phases. r²SCAN puts grey tin, the reference for Sn, about 0.1 eV per atom too far below white tin, the metal (against the real difference in Mehl et al., arXiv:2010.07168). So a metal's formation energy can be about 0.1 eV too high for each Sn atom, as our fit to measured intermetallics also finds, with a wide scatter. That changes its energy above the hull only where elemental Sn is a competing phase."], "structure": {"cell": {"a": 4.445, "c": 21.999}, "sites": [["Co", "3a", 0, 0, 0], ["Pd", "3b", 0, 0, 0.5], ["Sn", "6c", 0, 0, 0.1197], ["Sn", "6c", 0, 0, 0.3712]], "relaxed_in": "r²SCAN", "starting_structure": "a guess, made by putting other elements into a known structure and scaling its cell"}, "values": {"unscreened_plasma_energy_of_free_electrons_eV": 5.02, "least_unscreened_plasma_energy_over_polarisations_eV": 4.86, "polarisation_of_plasmon_and_onset": "none, as they are those of the mean ε", "lowest_plasmon_eV": 14.45, "interband_onset_eV": null, "reflectance_percent": {"450 nm": 55, "550 nm": 50, "633 nm": 61, "650 nm": 62}, "permittivity_at_633_nm": {"ε1": -5.6, "ε2": 24}, "dip_in_reflectance": {"wavelength_nm": 520, "reflectance_percent": 49}, "interband_ε2": {"0.5 eV": 35, "0.75 eV": 24, "1 eV": 25, "1.25 eV": 23, "1.5 eV": 22, "2 eV": 22, "3 eV": 22, "5 eV": 8.0}, "plasmonic_quality_−ε1/ε2_at_633_nm": 0.23, "colour_CIELAB": {"L*": 78, "a*": 8, "b*": -2, "C*": 8}, "sunlight_absorbed_by_an_opaque_piece_percent": 41, "daylight_through_a_10_nm_film_percent": 24, "width_of_hyperbolic_range_eV": 0.0, "absorption_of_a_small_sphere_in_water_um2_per_um3": {"400 to 700 nm": 12, "700 to 1350 nm": 5.1}, "mean_interband_ε2_from_800_to_2500_nm": 24}, "ground_state": {"method": "r²SCAN", "program": "dft", "energy_above_hull_meV_per_atom": 25, "magnetic_order": "none"}, "notes_on_the_results": {"notes": ["The free electrons' plasma energy is 5.02 eV (5.1 across c and 4.9 along c). The mean ε₁ first rises through zero at 1.25 eV, but with an ε₂ of 25 that is too damped to count as a plasmon. The lowest zero that is sharp, or has little loss, is the plasmon at 14.45 eV.", "Up to 8 eV, the mean ε₂ of the transitions between bands has local peaks of 33 at 1.8 eV and 23 at 2.8 eV. It is already over 1 at 0.3 eV, the lowest energy that is looked at, so no onset is given. A clear window, in which it stays under 1 just above the plasmon, is looked for only where the plasmon lies under 5 eV.", "Between 0.5 and 5 eV, a small sphere of it in water absorbs with its most prominent peak at 1.40 eV, where its cross-section for each volume is 6.1 μm² per μm³ and ε is 2.0 + 22i for the polarisation that absorbs most. By 5 eV that cross-section has risen further, to 67. The sphere's plasmon needs ε₁ near −3.5 and a small ε₂.", "From 2.68 eV to 3.09 eV, ε₁ is negative for one polarisation and positive for another, and that is the widest of several such stretches. But to count as hyperbolic it has to be larger in size than ε₂ in both, and no such range is 0.05 eV wide. Within that stretch it comes nearest at 2.77 eV, where ε is 3.8 + 20i across c and −5.5 + 29i along c."]}, "run_times": {"this_property": ["r²SCAN single point with independent-particle optics (6 atoms, 500 k-points, 94 bands, k·p interpolation between the k-points): 77 s on 4 vCPUs (Intel Xeon)."]}}